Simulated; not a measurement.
{"formula": "Y2Fe3Ge5", "space_group": "Ibam", "property": "altermagnetism and spin splitting", "method": {"name": "r²SCAN", "program": "dft", "known_error": "Its classing of a given order agreed with a second analysis for all 137 antiferromagnets in our tests, so it is as sure as the calculated order and structure."}, "notes": ["The remaining notes are on the crystal's structure and ground state.", "r²SCAN puts the magnetic metals Cr, Fe and Co too low in energy beside many of their compounds, so one that has been made can seem unstable, most of all where that element is among its competing phases.", "r²SCAN can give a metal moments that are too large, or that the real one lacks, and can choose the wrong order."], "caution": "The crystal's structure or ground state is in some doubt; see the notes after the results.", "values": {"is_altermagnet": false, "largest_spin_moment_within_a_sphere_μB": 2.47, "best_other_order_less_best_altermagnet_meV_per_magnetic_atom": -103}, "structure": {"cell": {"a": 9.655, "b": 12.179, "c": 5.653}, "sites": [["Y", "8j", 0.2337, 0.3617, 0], ["Fe", "4a", 0, 0, 0.25], ["Fe", "8j", 0.0873, 0.6428, 0], ["Ge", "4b", 0.5, 0, 0.25], ["Ge", "8g", 0, 0.2149, 0.25], ["Ge", "8j", 0.1787, 0.0945, 0]], "relaxed_in": "r²SCAN", "starting_structure": "a calculated one from the Alexandria database"}, "ground_state": {"method": "r²SCAN", "program": "dft", "energy_above_hull_meV_per_atom": 63, "magnetic_order": "antiferromagnetic"}, "notes_on_the_results": {"notes": ["In the calculated order, spins are parallel out to 3.29 Å, and opposed in all of the Fe2–Fe2 pairs at 3.87 Å and in all at 4.48 Å. An element's sites are numbered as they come in the structure. The real crystal's pattern can be another.", "It isn't an altermagnet, since a translation takes one spin's atoms to the other's, which makes the two spins' bands the same at every k-point. Of the orders that were searched, the best altermagnet lies 103 meV per Fe higher. That compares the best order of each sort on the structure and k-points of the search's rougher runs, and so leaves out what each gains by relaxing.", "The remaining notes are on the crystal's structure and ground state.", "In its magnetic order, a distortion strains the crystal by up to 0.7% and shifts atoms by up to 0.10 Å, which is averaged out in the structure that is given."]}}